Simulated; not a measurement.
{"formula": "WPt3", "space_group": "Pmmn", "property": "Bader charges", "method": {"name": "r²SCAN, with Bader's analysis of the density", "program": "our DFT code", "known_error": "In our tests on over 100 crystals, our DFT code's and VASP's mean charges of an element differed by 0.01 e in the median, and by about 0.3 e at most, in perchlorates, where our DFT code's match a calculation with all the electrons."}, "notes": ["A Bader charge is not an oxidation state: in a salt it's usually smaller, and in an alloy it also counts how the atoms share the space.", "Our own script averages the atoms' charges, and gives any maximum of the density on a bond between two like atoms of a non-metal or metalloid to those atoms.", "Electrons between the atoms, as in an electride, count as an atom's unless the density has a maximum there.", "The values leave out spin–orbit coupling."], "caution": "The crystal's structure or ground state is in some doubt; see the notes after the results.", "values": {"mean_charges_e": {"W": 1.43, "Pt": -0.48}, "mean_basin_volumes_Å3": {"W": 12.6, "Pt": 16.1}}, "structure": {"origin_choice": 2, "cell": {"a": 4.574, "b": 5.488, "c": 4.85}, "sites": [["W", "2a", 0.25, 0.25, 0.1619], ["Pt", "2b", 0.25, 0.75, 0.1451], ["Pt", "4e", 0.25, 0.5007, 0.6617]], "relaxed_in": "r²SCAN", "starting_structure": "a calculated one from the Alexandria database"}, "ground_state": {"method": "r²SCAN", "program": "our DFT code", "energy_above_hull_meV_per_atom": 15, "magnetic_order": "none"}, "notes_on_the_results": {"notes": ["The remaining notes are on the crystal's structure and ground state.", "Learned potentials relaxed some other structures of this formula and put them higher, and DFT didn't calculate them, so one may still be lower."]}, "run_times": {"this_property": ["Our DFT code, r²SCAN single point with Bader charges (8 atoms, 756 k-points): 21 s on 4 vCPUs (AMD EPYC)."]}}